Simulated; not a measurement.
{"formula": "RhPt2Zn5", "space_group": "I4/mmm", "property": "optical response and colour of a metal", "method": {"name": "r²SCAN", "program": "dft", "known_error": "In our tests on 21 metals, its reflectance near 633 nm missed the measured one by 4 percentage points in the median, but by 19 to 28 in copper, TiN and AuAl₂, and in an earlier test by 38 in VN."}, "notes": ["The spectrum is that of independent particles, without local fields or spin–orbit coupling. The free electrons' damping isn't calculated, but taken as 0.1 eV. The transitions between bands are smeared by 0.1 eV, and their lifetimes, which would smooth peaks and dips, are left out.", "A reflectance is a flat surface's at normal incidence, and the colour is that of its mirror reflection in daylight. They and ε are means over polarisations. The film is free-standing and has that mean ε, and the sunlight is AM1.5G. The sphere is far smaller than the wavelength, and a value for a range is a mean over photon energy.", "The lowest plasmon is taken as the first energy at which ε₁ rises through zero with an ε₂ under 2, or under 5 if that zero is sharp. The strongest peak of energy loss can lie far higher. Over 8 eV ε₁ often grazes zero, so the plasmon can be many eV wide, and another zero could have counted. Its energy hasn't been tested against measurement."], "values": {"unscreened_plasma_energy_of_free_electrons_eV": 5.76, "least_unscreened_plasma_energy_over_polarisations_eV": 5.48, "polarisation_of_plasmon_and_onset": "none, as they are those of the mean ε", "lowest_plasmon_eV": 14.42, "interband_onset_eV": null, "reflectance_percent": {"450 nm": 42, "550 nm": 57, "633 nm": 60, "650 nm": 61}, "permittivity_at_633_nm": {"ε1": -7.5, "ε2": 15}, "interband_ε2": {"0.5 eV": 40, "0.75 eV": 37, "1 eV": 30, "1.25 eV": 32, "1.5 eV": 28, "2 eV": 14, "3 eV": 11, "5 eV": 9.6}, "plasmonic_quality_−ε1/ε2_at_633_nm": 0.5, "colour_CIELAB": {"L*": 80, "a*": -2, "b*": 13, "C*": 14}, "sunlight_absorbed_by_an_opaque_piece_percent": 37, "daylight_through_a_10_nm_film_percent": 31, "width_of_hyperbolic_range_eV": 0.0, "absorption_of_a_small_sphere_in_water_um2_per_um3": {"400 to 700 nm": 21, "700 to 1350 nm": 5.1}, "mean_interband_ε2_from_800_to_2500_nm": 33}, "structure": {"cell": {"a": 3.904, "c": 14.607}, "sites": [["Rh", "2a", 0, 0, 0], ["Pt", "4e", 0, 0, 0.2472], ["Zn", "2b", 0, 0, 0.5], ["Zn", "8g", 0, 0.5, 0.1259]], "relaxed_in": "r²SCAN", "starting_structure": "a calculated one from the Alexandria database"}, "ground_state": {"method": "r²SCAN", "program": "dft", "energy_above_hull_meV_per_atom": 34, "magnetic_order": "none"}, "notes_on_the_results": {"notes": ["The free electrons' plasma energy is 5.76 eV (5.9 across c and 5.5 along c). The mean ε₁ first rises through zero at 2.75 eV, but with an ε₂ of 9.7 that is too damped to count as a plasmon. The lowest zero that is sharp, or has little loss, is the plasmon at 14.42 eV.", "The mean ε₂ of the transitions between bands is already over 1 at 0.3 eV, the lowest energy that is looked at, so no onset is given. A clear window, in which it stays under 1 just above the plasmon, is looked for only where the plasmon lies under 5 eV.", "At 633 nm, by axis, ε is −3.2 + 14i across c and −16 + 17i along c. Depending on the polarisation, it reflects 53% across c and 73% along c, a contrast of 20 points.", "The absorption of a small sphere of it in water has no strong, clear peak between 0.5 and 5 eV, but rises to 54 μm² per μm³ by 5 eV. The sphere's plasmon needs ε₁ near −3.5 and a small ε₂.", "From 2.67 eV to 4.81 eV, ε₁ is negative for one polarisation and positive for another. But to count as hyperbolic it has to be larger in size than ε₂ in both, and no such range is 0.05 eV wide. Within that stretch it comes nearest at 3.88 eV, where ε is 2.8 + 11i across c and −2.4 + 9.8i along c."]}, "run_times": {"this_property": ["r²SCAN single point with independent-particle optics (8 atoms, 512 k-points, 108 bands, k·p interpolation between the k-points): 1.9 min on 4 vCPUs (Intel Xeon)."]}}